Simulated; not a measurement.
{"subject": "Diffusion of one S adatom on bare tetragonal W₂N(001), of the β-Mo₂N type", "series": ["Adatoms on bare tetragonal W₂N(001), of the β-Mo₂N type, in which the adatom changes", "S adatoms on bare faces of compounds and semiconductors, in which the substrate changes"], "substrate": "The cell has W₆₄N₃₂ and one adatom, in 12.10 × 12.10 Å at 90°, and is 21.8 Å high. The slab was cut from the bulk crystal, with 4 atomic layers. The lowest 2 are held at the bulk's places. The best arrangements from annealing with the learned potential PET-MAD-S were at most 0.01 eV lower in DFT. Its lattice constants are r²SCAN+rVV10's. This ordered crystal is a model of the cubic phase, whose N atoms are disordered. So a structure in which the slab's atoms have moved far can count some of that gain as binding. The clean slab was relaxed in each semilocal method, also from one random shake, which found nothing lower by over 0.02 eV.", "method": {"rev-vdW-DF2": "Plane-wave PAW in the DFT code, with a cutoff of 510 eV (the middle of a smooth one), 3 × 3 k-points centred on Γ, Gaussian smearing of 0.15 eV extrapolated to zero, and a dipole correction. Sites and saddles were run without spin, unless a test of each found a lower magnetic state. Each site and saddle is converged to 0.03 eV/Å on DFT's own forces, and each saddle's DFT curvature along its path is negative or nearly zero, unless a doubt says otherwise. Forces had an SCF tolerance of 1e-6 eV an atom, which is looser than the default. Each energy had the default, and the program's search for lower electronic states. In a magnetic slab that search keeps the order of the slab's moments.", "r²SCAN+rVV10": "Converged in the same way in the same cell, with a cutoff of 510 eV. Its points began at rev-vdW-DF2's, and it had no search of its own for other sites or paths.", "RPBE": "Converged in the same way in the same cell, with a cutoff of 510 eV. Its points began at rev-vdW-DF2's, and it had no search of its own for other sites or paths.", "search": "The learned potential PET-MAD-S v1.6.0 and then PET-OMAD-S v1.0.0, corrected to this case's 35 rev-vdW-DF2 points, proposed the structures. From 9 unlike places it found 1 site and traced 2 paths between sites. Exchange with the surface's atoms isn't covered. Every energy here is DFT's, but which sites a saddle joins, and the stability of each point in other directions, rest on that corrected potential.", "left_out": "The energies have no zero-point or thermal part, and no spin–orbit coupling. The cell is neutral, and the surface has no defects but those named."}, "known_errors": ["Against 87 measured barriers on flat faces, mostly of metals, r²SCAN+rVV10's median error is 26% (0.08 eV), more often too high than too low, which misses our mark of 20%. Between cases that share an adatom or a substrate and differ by over 0.1 eV, it has the right order in 169 of 186 pairs, with a mean error of 47% of the mean difference. The measurements have errors too, and those of different laboratories sometimes differ severalfold. Only 9 of them aren't on metals (Ge(001), Si(001), TiO2(110), graphene), and there the median error is 31% (0.09 eV), or 26% in PBEsol.", "Against 26 measured adsorption energies of metal atoms, nearly all on metals, r²SCAN+rVV10's median error is 26% (0.53 eV; always guessing the measured median gives 15%), and it binds too strongly in 21. That misses our mark of 10%.", "A harder search from other starts, begun on another potential, was made for 19 random cases of this sort (4 slower ones, on the less symmetric faces above all, had not ended, and may do worse). It changed 1 of 18 barriers by over 0.03 eV (+0.12 eV), and 3 more had a value in only one of the searches. Rearranged structures are only met by chance, and it met one over 0.1 eV below the usual search's lowest in 4 of those cases. In one its lowest site was 0.1 eV (3%) lower.", "Thicker or wider slabs of this sort weren't tried with an adatom."], "meanings": "An adsorption energy is from the clean slab and the free atom, and is negative where the atom binds. A barrier for hopping is the highest saddle on the lowest route that was found from the adatom's lowest site to a copy of it, less that site's energy. A structure counts as rearranged, and not as a site, if an atom of the slab has left its place, or if the adatom lies over 2 Å below where it would touch the slab from above (by covalent radii).", "doubts": ["Some of these results are doubtful; see the notes after them."], "energies_eV": {"barrier for hopping, in the easiest direction": {"rev-vdW-DF2": 1.297, "r²SCAN+rVV10": 1.271, "RPBE": 1.14}, "barrier for hopping, in any other direction": {"rev-vdW-DF2": 1.643, "r²SCAN+rVV10": 1.663, "RPBE": 1.438}, "adsorption energy": {"rev-vdW-DF2": -6.054, "r²SCAN+rVV10": -6.223, "RPBE": -5.407}}, "agreement_between_methods": ["The barrier for hopping spans 0.157 eV among these 3 methods, or 13% of their mean size.", "The adsorption energy spans 0.816 eV among these 3 methods, or 14% of their mean size.", "They agree on the sign of each energy that more than one of them gives."], "rates_per_second": {"about": "At 25, 100, 250 and 400 °C, for crossing one copy of that saddle from the site that its barrier counts from, by transition-state theory with no tunnelling or recrossing. Every method takes rev-vdW-DF2's prefactors, which treat the adatom alone, on a held slab, as a quantum harmonic oscillator. The prefactors haven't been checked against measurements, and an error of 0.1 eV in a barrier changes a rate 49-fold at 25 °C and 5.6-fold at 400 °C.", "hopping, in the easiest direction": {"prefactor": "2.9e12, 3.0e12, 3.0e12, 3.1e12 (from vibrations of 2.7, 5.8 and 7.9 THz at the site, and 3.1 and 12.9 THz across the saddle)", "rev-vdW-DF2": "3.4e-10, 9.0e-6, 9.7e-1, 5.9e2", "r²SCAN+rVV10": "9.4e-10, 2.0e-5, 1.7e0, 9.3e2", "RPBE": "1.5e-7, 1.2e-3, 3.1e1, 8.9e3", "fastest_over_slowest": "4.5e2, 1.3e2, 33, 15"}, "hopping, in any other direction": {"prefactor": "2.8e12, 2.9e12, 2.9e12, 3.0e12 (from vibrations of 2.7, 5.8 and 7.9 THz at the site, and 3.5 and 12.0 THz across the saddle)", "rev-vdW-DF2": "4.8e-16, 1.9e-10, 4.4e-4, 1.5e0", "r²SCAN+rVV10": "2.2e-16, 1.0e-10, 2.8e-4, 1.0e0", "RPBE": "1.4e-12, 1.1e-7, 4.1e-2, 5.1e1", "fastest_over_slowest": "6.4e3, 1.1e3, 1.5e2, 48"}}, "routes_in_rev-vdW-DF2": {"barrier for hopping, in the easiest direction": "On the corrected potential the route has 1 move, of 4.3 Å, and advances by (3.0, -3.0) Å.", "barrier for hopping, in any other direction": "On the corrected potential the route has 1 move, of 4.3 Å, and advances by (3.0, 3.0) Å."}, "sites_and_saddles_in_rev-vdW-DF2": {"lowest site": {"nearest_neighbours_A": "2 W at 2.55, 1 W at 2.65, 1 W at 2.69", "height_over_the_clean_slab's_outermost_atom_A": 1.34, "most_displaced_atom_of_the_slab": "W, by 0.14 Å", "adatom's_Bader_charge_e": -0.84, "adatom's_Hirshfeld_moment_muB": 0.0, "change_in_the_work_function_eV": 0.14, "atoms_around_the_adatom_A": "S 0.00 0.00 0.00; W 1.40 -1.43 -1.58; W -1.43 1.40 -1.58; W 1.45 1.45 -1.68; W -1.48 -1.49 -1.68; N 3.06 -0.01 -1.37; N -0.01 3.06 -1.37; N -3.09 -0.02 -1.37; N -0.02 -3.09 -1.37; W -0.02 -0.02 -3.43"}, "saddle of the hop in the easiest direction": {"energy_over_the_lowest_site_eV": 1.297, "nearest_neighbours_A": "1 W at 2.19", "height_over_the_clean_slab's_outermost_atom_A": 2.13, "most_displaced_atom_of_the_slab": "W, by 0.20 Å", "adatom's_Bader_charge_e": -0.66, "adatom's_Hirshfeld_moment_muB": 0.0, "change_in_the_work_function_eV": 0.27, "adatom's_rough_share_of_the_motion_along_the_path": 0.98, "atoms_around_the_adatom_A": "S 0.00 0.00 0.00; W 0.00 0.00 -2.19; N 1.55 1.55 -2.31; N -1.55 -1.55 -2.31; W 0.03 3.03 -2.50; W 3.03 0.03 -2.50; W -3.03 -0.03 -2.50; W -0.03 -3.03 -2.50"}, "saddle of the hop in another direction": {"energy_over_the_lowest_site_eV": 1.643, "nearest_neighbours_A": "1 W at 2.21", "height_over_the_clean_slab's_outermost_atom_A": 2.07, "most_displaced_atom_of_the_slab": "W, by 0.22 Å", "adatom's_Bader_charge_e": -0.66, "adatom's_Hirshfeld_moment_muB": 0.0, "change_in_the_work_function_eV": 0.32, "adatom's_rough_share_of_the_motion_along_the_path": 0.98, "atoms_around_the_adatom_A": "S 0.00 0.00 0.00; W 0.00 0.00 -2.21; N -1.57 1.57 -2.17; N 1.57 -1.57 -2.17; W -3.03 0.02 -2.35; W 0.02 -3.03 -2.35; W 3.03 -0.02 -2.35; W -0.02 3.03 -2.35"}}, "clean_surface": {"work_function_eV": {"rev-vdW-DF2": 4.22, "r²SCAN+rVV10": 3.87, "RPBE": 3.7}, "top_layer's_d_band_centre_from_the_Fermi_level_eV": {"rev-vdW-DF2": {"W": -0.22}}, "largest_Hirshfeld_moment_of_an_atom_muB": {"rev-vdW-DF2": 0.0, "r²SCAN+rVV10": 0.42, "RPBE": 0.0}}, "free_atom": {"moment_muB": {"rev-vdW-DF2": 2.0, "r²SCAN+rVV10": 2.0, "RPBE": 2.0}}, "notes_on_the_results": {"doubts": ["The clean slab is magnetic in r²SCAN+rVV10 (up to 0.42 μB on an atom), but not in rev-vdW-DF2 and RPBE. That magnetism may be an error of the functional, which its values then carry."]}, "run_times": ["r²SCAN+rVV10 relaxation of a clean slab (96 atoms): 4,241 s on 16 vCPUs (AMD EPYC).", "rev-vdW-DF2 relaxation of a clean slab, 2 runs (96 atoms): 83 to 609 s each on 16 vCPUs (AMD EPYC).", "search for sites and paths on the learned potential PET-MAD-S v1.6.0 (97 atoms): 650 s on 8 vCPUs (AMD EPYC).", "rev-vdW-DF2 single points that steer the search in the DFT code, 3 runs (97 atoms): 141 to 481 s each on 16 vCPUs (AMD EPYC, Intel Xeon).", "search for sites and paths on the learned potential PET-OMAD-S v1.0.0, corrected to the DFT points so far, 5 runs (97 atoms): 203 to 636 s each on 8 vCPUs (AMD EPYC, Intel Xeon).", "rev-vdW-DF2 points that settle a minimum, and its search for lower states, in the DFT code (97 atoms): 940 s on 16 vCPUs (Intel Xeon).", "rev-vdW-DF2 points that settle a saddle, and its search for lower states, in the DFT code, 4 runs (97 atoms): 1,022 to 1,496 s each on 16 vCPUs (AMD EPYC).", "rev-vdW-DF2 single point of a clean slab, with the search for lower states, in the DFT code (96 atoms): 494 s on 16 vCPUs (AMD EPYC).", "rev-vdW-DF2 states of a free atom in the DFT code (1 atoms): 233 s on 8 vCPUs (AMD EPYC 9755).", "rev-vdW-DF2 single points for the adatom's vibrations in the DFT code, 3 runs (97 atoms): 301 to 346 s each on 16 vCPUs (AMD EPYC, Intel Xeon).", "r²SCAN+rVV10 single point of a clean slab, with the search for lower states, in the DFT code (96 atoms): 2,862 s on 16 vCPUs (AMD EPYC).", "r²SCAN+rVV10 states of a free atom in the DFT code (1 atoms): 369 s on 8 vCPUs (AMD EPYC).", "r²SCAN+rVV10 points that settle a minimum, and its search for lower states, in the DFT code (97 atoms): 1,139 s on 32 vCPUs (AMD EPYC).", "r²SCAN+rVV10 points that settle a saddle, and its search for lower states, in the DFT code, 2 runs (97 atoms): 1,805 to 3,610 s each on 32 vCPUs (AMD EPYC).", "RPBE relaxation of a clean slab, 2 runs (96 atoms): 103 to 472 s each on 16 vCPUs (AMD EPYC).", "RPBE single point of a clean slab, with the search for lower states, in the DFT code (96 atoms): 574 s on 16 vCPUs (AMD EPYC).", "RPBE states of a free atom in the DFT code (1 atoms): 69 s on 8 vCPUs (AMD EPYC 9755).", "RPBE points that settle a minimum, and its search for lower states, in the DFT code (97 atoms): 760 s on 16 vCPUs (AMD EPYC).", "RPBE points that settle a saddle, and its search for lower states, in the DFT code, 2 runs (97 atoms): 731 to 1,049 s each on 16 vCPUs (AMD EPYC, Intel Xeon).", "rev-vdW-DF2 single points for the adatom's vibrations in the DFT code (97 atoms): 32 s on one H100.", "r²SCAN+rVV10 points that settle a saddle, and its search for lower states, in the DFT code (97 atoms): 98 s on one H100.", "RPBE points that settle a saddle, and its search for lower states, in the DFT code (97 atoms): 53 s on one H100."]}